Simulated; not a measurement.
{"formula": "CsSrMn2Cl8", "space_group": "P-3", "property": "relaxed structure and formation energy", "method": {"name": "r²SCAN+U+rVV10 (U = 1.7 eV on Mn)", "program": "dft", "known_error": "On oxides and halides with a U in our tests, it missed measured formation enthalpies by 0.03 eV per atom and volumes by 2% on average. Its competing phases and elements may have used any of our builds. Put on one zero, their energies agreed within 0.13 meV per atom in nine of ten, but about one magnetic run in fifty ended in another state."}, "notes": ["A learned potential took the relaxation's first steps, and DFT finished it. No distortion of lower symmetry was looked for, except any that an order of spins or orbitals brings, so the crystal may be unstable against one.", "The hull is built from a list of measured and predicted phases of these elements, in the same method. Most of those were relaxed by a learned potential and then loosely by DFT, which in a few left the potential's cell as it was.", "The energies of the metals with a U, and of O₂, F₂ and Cl₂, each have a shift that is fitted to measured formation enthalpies.", "The states at the Fermi level are averaged over about 0.1 eV.", "A label such as Cl1 counts that element's sites, in the structure's order.", "The formation energy is relative to bcc Cs, fcc Sr (ferromagnetic in r²SCAN+rVV10, unlike the real metal; the moments lower that metal by about 8 meV per Sr atom), Mn's fitted energy and Cl₂'s fitted energy.", "Our list of phases has no other structure of this formula, so none was compared.", "r²SCAN+U+rVV10 can choose the wrong magnetic order, or give one to a crystal that really has none."], "caution": "Some of these results are doubtful; see the notes after them.", "values": {"formation_energy_eV_per_atom": -1.829, "energy_above_hull_meV_per_atom": 138, "band_gap_eV": 0.0, "states_at_fermi_level_per_eV_per_atom": 0.67, "unenhanced_sommerfeld_coefficient_mJ_per_K2_per_mol_of_atoms": 1.57, "density_g_per_cm3": 2.87, "volume_Å3_per_atom": 29.59, "magnetic_order": "ferromagnetic", "kind_of_order_is_decided_in_this_method": false, "net_moment_μB_per_formula_unit": 9.0, "dimensions_of_bonding": 3, "is_polar": false, "nearest_neighbours_Å": {"Mn–Cl": 2.25, "Sr–Cl": 2.87, "Cs–Cl": 3.71}, "neighbours": {"Cs": "12 Cl (6 at 3.71 and 6 at 3.80 Å) [CsCl₁₂ cuboctahedron]", "Sr": "6 Cl at 2.87 Å [SrCl₆ octahedron, angles 86 to 94°]", "Mn": "4 Cl (1 at 2.25 and 3 at 2.32 Å) [MnCl₄ tetrahedron, angles 106 to 113°]", "Cl1": "1 Mn at 2.25 Å and 3 Cs at 3.80 Å", "Cl2": "1 Mn at 2.32 Å, 1 Sr at 2.87 Å and 1 Cs at 3.71 Å"}, "lowest_mixture_of_other_formulas": [{"formula": "MnCl2", "space_group": "R-3m", "share_of_atoms": 0.375, "formation_energy_eV_per_atom": -1.635, "structure_is_from": "the Materials Project"}, {"formula": "Cs2MnCl6", "space_group": "Fm-3m", "share_of_atoms": 0.375, "formation_energy_eV_per_atom": -1.705, "structure_is_from": "the Materials Project"}, {"formula": "SrCl2", "space_group": "Pnma", "share_of_atoms": 0.25, "formation_energy_eV_per_atom": -2.857, "structure_is_by_analogy": true}], "energy_above_that_mixture_meV_per_atom": 138}, "structure": {"cell": {"a": 6.584, "c": 9.458}, "sites": [["Cs", "1a", 0, 0, 0], ["Sr", "1b", 0, 0, 0.5], ["Mn", "2d", "1/3", "2/3", 0.2436], ["Cl", "2d", "1/3", "2/3", 0.0057], ["Cl", "6g", -0.0129, 0.3355, 0.3115]], "relaxed_in": "r²SCAN+U+rVV10 (U = 1.7 eV on Mn)", "before_relaxation": {"source": "a calculated one from the Alexandria database", "space_group": "P-3", "cell": {"a": 6.816, "c": 10.075}, "sites": [["Cs", "1a", 0, 0, 0], ["Sr", "1b", 0, 0, 0.5], ["Mn", "2d", "1/3", "2/3", 0.2534], ["Cl", "2d", "1/3", "2/3", 0.0327], ["Cl", "6g", 0.0117, 0.3382, 0.3176]]}}, "notes_on_the_results": {"notes": ["Through its 6 Cl, Sr shares corners with 6 Mn. Through its 4 Cl, Mn shares corners with 3 Sr. That count leaves out Cs.", "The SrCl₂ in the mixture lies 9 meV per atom below a measured form, which is in space group Fm-3m (COD 1541509).", "The magnetic order is undecided, since the lowest states are too close to rank with confidence.", "Occupations of the d shells' natural orbitals, out of 1 for each spin, with U = 1.7 eV on Mn: Mn, majority 1.00 × 2, 0.99 × 2, 0.84 and minority 0.11, 0.10 × 2, 0.05 × 2.", "The electrons with a U may settle in several states, and this is the lowest that a search found in this cell.", "Its Fermi level lies about 0.2 eV below a gap of about 4.1 eV, with 1 hole between them for every 12 atoms.", "The crystal comes out as a metal with its U, which suits insulators: a U favours moments, and an order of charges or orbitals that would open a gap can be missed."]}, "run_times": {"relaxation_and_ground_state": ["The learned potential PET-OMat, first guess at the structure, which DFT may not use (12 atoms): 7 s on 4 vCPUs (AMD EPYC).", "r²SCAN+U+rVV10 single point, 4 runs (12 atoms, spin-polarised): from 8 s (18 k-points, light settings) to 17 s (24 k-points) on 4 vCPUs (Intel Xeon), summing to 52 s.", "r²SCAN+U+rVV10 single point, 19 runs (spin-polarised): from 7 s (12 atoms, 75 k-points, light settings) to 2.3 min (48 atoms, 72 k-points) on 16 vCPUs, summing to 9.5 min.", "r²SCAN+U+rVV10 search for the lowest filling of the orbitals, 2 runs (12 atoms, 9 k-points, spin-polarised, light settings): 14 s to 1.8 min each on 4 vCPUs (Intel Xeon).", "r²SCAN+U+rVV10 search for the lowest filling of the orbitals (48 atoms, 4 k-points, spin-polarised, light settings): 3.5 min on 16 vCPUs (Intel Xeon).", "r²SCAN+U+rVV10 relaxation, 5 runs (spin-polarised): from 18 s (12 atoms, 150 k-points, 2 steps) to 17 min (48 atoms, 72 k-points, 14 steps) on 16 vCPUs (Intel Xeon), summing to 30 min.", "r²SCAN+U+rVV10 single point with band energies, 2 runs (12 atoms, 288 k-points, spin-polarised): 47 s (bands at 116 k-points) and 49 s (bands at 25 k-points) on 16 vCPUs (Intel Xeon).", "Together these used 12 vCPU-hours."]}}